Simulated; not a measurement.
{"formula": "AlH3", "space_group": "R-3c", "property": "relaxed structure and ground state", "method": {"name": "PBE0", "program": "dft", "in_general": "The crystal is relaxed with density functional theory in a plane-wave PAW code, using PBE0, a hybrid functional with a quarter of exact exchange, with spin. DFT starts from a learned potential's guess (PET-MAD or PET-OMat) where that lies near the starting structure, and from the starting structure too where the guess goes far. A few collinear magnetic orders are tried wherever a moment survives, and the relaxation keeps the starting symmetry unless such an order lowers it. All this is at 0 K, for perfectly ordered crystals, without zero-point energy, spin–orbit coupling, a Hubbard U or long-range dispersion forces. Here r²SCAN relaxes each crystal first and searches its magnetic orders. PBE0 then relaxes it again on a coarser k-mesh, and its energy is corrected to the usual mesh by the change that r²SCAN shows between the two. In HSE06, where we tested it, that leaves an error of about 2 meV per atom in an insulator, and up to 20 in a metal. Where both functionals give a crystal no moments and a gap of over 0.15 eV, and r²SCAN shows that the coarser mesh displaces its structure, that is corrected in the same way."}, "values": {"volume_Å3_per_atom": 8.26, "density_g_per_cm3": 1.51, "formation_energy_eV_per_atom": -0.047, "band_gap_eV": 4.27, "least_direct_gap_eV": 4.38, "magnetic_order": "none"}, "structure": {"cell": {"a": 4.415, "c": 11.752}, "sites": [["Al", "6b", 0, 0, 0], ["H", "18e", 0.367, 0, 0.25]], "relaxed_in": "PBE0", "starting_structure": "a calculated one from the Materials Project", "before_relaxation": {"space_group": "R-3c", "cell": {"a": 4.407, "c": 11.711}, "sites": [["Al", "6b", 0, 0, 0], ["H", "18e", 0.3674, 0, 0.25]]}}, "notes_on_the_results": {"notes": ["Relaxed AlH₃: space group R-3c, 8 atoms in the primitive cell, 8.26 Å³ per atom, 1.51 g/cm³", "Neighbours: Al has 6 H at 1.71 Å [AlH₆ octahedron]. H has 2 Al at 1.71 Å (140° apart). The shortest Al–Al distance is 3.21 Å.", "Formation energy: −0.047 eV per atom, from fcc Al (space group Fm-3m) and H₂ molecules.", "Magnetism: no moments.", "r²SCAN had relaxed the crystal to 8.34 Å³ per atom.", "Band gap (PBE0): 4.27 eV, indirect, from a point near k = (0.14, 0.26, 0.87) to Γ. The least direct gap is 4.38 eV, at Γ. On this structure r²SCAN's gap is 3.09 eV, and its least direct gap is 3.20 eV. Here k is in the reciprocal axes of the conventional cell."]}, "run_times": {"this_calculation": ["r²SCAN single point, 4 runs (8 atoms): from 3 s (50 k-points) to 5 s (9×9×9 k-mesh) on 4 vCPUs (AMD EPYC), summing to 16 s.", "r²SCAN relaxation (8 atoms, 5×5×5 k-mesh, 6 steps): 6 s on 4 vCPUs (AMD EPYC).", "PBE0 relaxation (8 atoms, 50 k-points, 6 steps): 9 s on 16 vCPUs (AMD EPYC).", "r²SCAN single point with band energies, 3 runs (8 atoms, 5×5×5 k-mesh): from 3 s (bands at 37 k-points) to 4 s (bands at 95 k-points) on 4 vCPUs (AMD EPYC), summing to 10 s.", "PBE0 single point with band energies (8 atoms, 108 k-points, bands at 3 k-points): 6 s on 16 vCPUs (AMD EPYC).", "Together these used 6.1 vCPU-minutes."]}}